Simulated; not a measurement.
{"series": "Si in place of Sb at the dislocations of AlSb", "what_changes": "the dislocation", "about": "These values are gathered from the members' own records, and the series may have further members that aren't given here. A pair of members is compared in the methods that have both. The methods disagree on it if two put it in opposite orders, each by more than any stated margin, and it's otherwise too close to tell if one is within that margin. Signs are counted likewise. A percentage is null where the mean size is within the margin. Agreement between methods doesn't show that they're right.", "quantities": [{"quantity": "the binding energy at the best place found, with the Fermi level at mid-gap unless a note says otherwise, in eV (positive for attraction)", "methods_and_checks": ["Plane-wave PAW DFT, on periodic arrays of dislocations 1 to 4 nm apart. r²SCAN relaxed the structures, and the other methods are single points. This kind of calculation missed its small check against measurements. In Si, r²SCAN binds neutral O 44% and neutral B 90% more strongly than measured, and neutral Au 53% more weakly, though measurements average over sites. A weaker check of sites, mostly against images of nitride alloys, passed with 9 of 10: in eight cases in GaN, AlN and diamond (four from one experiment) r²SCAN puts the solute on the observed side of the core, as its size alone would, and in GaN it picks the dislocation that gathers more Al, but not the one that gathers more Mg. Binding energies in other hosts, and the charge levels, are unchecked."], "members": [{"member": "30° Shockley partial (Al core)", "note": "Its charge is −1 at the core and −1 in the perfect crystal. Its record lists doubts.", "r²SCAN": -0.05, "HSE06": -0.06, "dielectric-dependent r²SCAN hybrid": -0.05}, {"member": "30° Shockley partial (Sb core)", "note": "Its charge is −1 at the core and −1 in the perfect crystal. Its record lists doubts.", "HSE06": 0.4}, {"member": "90° Shockley partial (Al core; double period)", "note": "Its charge is −1 at the core and −1 in the perfect crystal. Its record lists doubts.", "r²SCAN": -0.23, "HSE06": -0.23, "dielectric-dependent r²SCAN hybrid": -0.24}, {"member": "90° Shockley partial (Sb core; double period)", "note": "Its charge is −1 at the core and −1 in the perfect crystal. Its Fermi level is 40% of the way up the gap. Its record lists doubts."}]}]}